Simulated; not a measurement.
{"formula": "Fe4Al13", "space_group": "C2/m", "property": "relaxed structure and ground state", "method": {"name": "vdW-DF-cx", "program": "VASP 6.6.1", "in_general": "The crystal is relaxed with density functional theory in VASP, a plane-wave PAW code, using vdW-DF-cx, a nonlocal van der Waals functional, with spin. DFT starts from a learned potential's guess (PET-MAD or PET-OMat) where that lies near the starting structure, and from the starting structure too where the guess goes far. A few collinear magnetic orders are tried wherever a moment survives, and the relaxation keeps the starting symmetry unless such an order lowers it. All this is at 0 K, for perfectly ordered crystals, without zero-point energy, spin–orbit coupling or a Hubbard U. VASP gives the energies, forces and stresses, and our own optimiser moves the atoms and the cell, with the stress corrected for the finite cutoff."}, "structure": {"cell": {"a": 15.354, "b": 7.986, "c": 12.369, "beta": 107.68}, "sites": [["Fe", "4i", 0.0979, 0, 0.5148], ["Fe", "4i", 0.0986, 0, 0.8763], ["Fe", "4i", 0.4093, 0, 0.5122], ["Fe", "4i", 0.4149, 0, 0.1171], ["Fe", "8j", 0.1801, 0.2934, 0.2222], ["Al", "2a", 0, 0, 0], ["Al", "4h", 0, 0.2498, 0.5], ["Al", "4i", 0.0215, 0, 0.67], ["Al", "4i", 0.1767, 0, 0.2189], ["Al", "4i", 0.1956, 0, 0.7277], ["Al", "4i", 0.2591, 0, 0.5386], ["Al", "4i", 0.2629, 0, 0.9649], ["Al", "4i", 0.4123, 0, 0.7116], ["Al", "4i", 0.4262, 0, 0.9198], ["Al", "4i", 0.4352, 0, 0.327], ["Al", "8j", 0.0077, 0.2333, 0.17], ["Al", "8j", 0.1319, 0.2114, 0.3902], ["Al", "8j", 0.137, 0.2184, 0.0221], ["Al", "8j", 0.1781, 0.2809, 0.8344], ["Al", "8j", 0.1854, 0.2828, 0.6109]], "relaxed_in": "vdW-DF-cx", "starting_structure": "a calculated one from the Materials Project", "before_relaxation": {"space_group": "C2/m", "cell": {"a": 15.302, "b": 7.987, "c": 12.301, "beta": 107.75}, "sites": [["Fe", "4i", 0.0967, 0, 0.5145], ["Fe", "4i", 0.0979, 0, 0.8763], ["Fe", "4i", 0.4092, 0, 0.5121], ["Fe", "4i", 0.4154, 0, 0.118], ["Fe", "8j", 0.1806, 0.2944, 0.2231], ["Al", "2a", 0, 0, 0], ["Al", "4h", 0, 0.251, 0.5], ["Al", "4i", 0.0206, 0, 0.6709], ["Al", "4i", 0.1748, 0, 0.2184], ["Al", "4i", 0.1942, 0, 0.7283], ["Al", "4i", 0.2599, 0, 0.544], ["Al", "4i", 0.263, 0, 0.9627], ["Al", "4i", 0.4147, 0, 0.7135], ["Al", "4i", 0.426, 0, 0.9202], ["Al", "4i", 0.434, 0, 0.3266], ["Al", "8j", 0.0072, 0.2342, 0.1689], ["Al", "8j", 0.1318, 0.2133, 0.3906], ["Al", "8j", 0.1376, 0.2186, 0.0223], ["Al", "8j", 0.1778, 0.2797, 0.8352], ["Al", "8j", 0.1853, 0.2827, 0.6111]]}}, "values": {"volume_Å3_per_atom": 14.17, "density_g_per_cm3": 3.96, "formation_energy_eV_per_atom": -0.328, "band_gap_eV": 0.0, "magnetic_order": "none"}, "notes_on_the_results": {"notes": ["Relaxed Fe₄Al₁₃: space group C2/m, 51 atoms in the primitive cell, 14.17 Å³ per atom, 3.96 g/cm³", "Neighbours: Fe1 and Fe3 have 10 Al at 2.40 to 2.76 Å and 1 Fe at 2.89 to 2.92 Å. Fe2 has 10 Al at 2.43 to 2.69 Å. Fe4 has 11 Al at 2.45 to 2.85 Å. Fe5 has 9 Al at 2.34 to 2.59 Å. Al1 has 2 Fe at 2.46 Å and 8 Al (4 at 2.68 and 4 at 2.78 Å). Al2 has 4 Fe at 2.47 Å and 8 Al at 2.77 to 2.88 Å. Al3 has 3 Fe (1 at 2.46, 1 at 2.47 and 1 at 2.54 Å) and 7 Al at 2.55 to 2.85 Å. Al4, Al6 and Al7 have 2 Fe at 2.34 to 2.51 Å and 10 Al at 2.66 to 3.10 Å. Al5 and Al9 have 4 Fe at 2.45 to 2.69 Å and 7 Al at 2.52 to 2.80 Å. Al8 has 4 Fe (1 at 2.45, 2 at 2.47 and 1 at 2.85 Å) and 7 Al at 2.52 to 2.66 Å. Al10 has 3 Fe (1 at 2.44, 1 at 2.52 and 1 at 2.60 Å) and 7 Al at 2.53 to 2.88 Å. Al11 has 3 Fe (1 at 2.43, 1 at 2.54 and 1 at 2.57 Å) and 9 Al at 2.66 to 3.10 Å. Al12, Al14 and Al15 have 3 Fe at 2.45 to 2.76 Å and 9 Al at 2.62 to 3.06 Å. Al13 has 3 Fe (1 at 2.43, 1 at 2.45 and 1 at 2.80 Å) and 9 Al at 2.63 to 3.08 Å.", "Formation energy: −0.328 eV per atom, from ferromagnetic bcc Fe (space group Im-3m) and fcc Al (space group Fm-3m).", "Magnetism: no moments. No lower state came from starting with parallel or opposed spins.", "Band gap (vdW-DF-cx): none, so it is a metal. The density of states at the Fermi level, averaged over about 0.1 eV, is 0.34 per eV per atom."]}, "run_times": {"this_calculation": ["The learned potential PET-OMat, first guess at the structure, which DFT may not use (51 atoms): 12 s on 4 vCPUs (AMD EPYC).", "VASP, vdW-DF-cx single point, 13 runs (51 atoms): from 6.2 min (48 k-points, light settings) to 29 min (30 k-points, spin-polarised, light settings) on 32 vCPUs, summing to 3.4 h.", "The learned potential PET-OMat, finite-difference Hessian to precondition DFT's relaxation (51 atoms): 21 s on 4 vCPUs (Intel Xeon).", "VASP, vdW-DF-cx relaxation (51 atoms, 30 k-points, 4 steps): 32 min on 32 vCPUs (AMD EPYC).", "VASP, vdW-DF-cx single point with band energies (51 atoms, 72 k-points, bands at 77 k-points): 70 min on 32 vCPUs (Intel Xeon).", "Together these used 164 vCPU-hours."]}}